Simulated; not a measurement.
{"formula": "TiCoPdSn", "space_group": "F-43m", "property": "Bader charges", "method": {"name": "r²SCAN, with Bader's analysis of the density", "program": "our DFT code", "known_error": "In our tests on over 100 crystals, our DFT code's and VASP's mean charges of an element differed by 0.01 e in the median, and by about 0.3 e at most, in perchlorates, where our DFT code's match a calculation with all the electrons."}, "notes": ["A Bader charge is not an oxidation state: in a salt it's usually smaller, and in an alloy it also counts how the atoms share the space.", "Our own script averages the atoms' charges, and gives any maximum of the density on a bond between two like atoms of a non-metal or metalloid to those atoms.", "Electrons between the atoms, as in an electride, count as an atom's unless the density has a maximum there.", "The values leave out spin–orbit coupling.", "The remaining notes are on the crystal's structure and ground state.", "r²SCAN puts the magnetic metals Cr, Fe and Co too low in energy beside many of their compounds, so one that has been made can seem unstable, most of all where that element is among its competing phases.", "r²SCAN can give a metal moments that are too large, or that the real one lacks, and can choose the wrong order."], "caution": "The crystal's structure or ground state is in some doubt; see the notes after the results.", "values": {"mean_charges_e": {"Ti": 1.39, "Co": -0.45, "Pd": -1.06, "Sn": 0.12}, "mean_basin_volumes_Å3": {"Ti": 10.4, "Co": 14.8, "Pd": 18.7, "Sn": 18.1}}, "structure": {"cell": {"a": 6.285}, "sites": [["Ti", "4a", 0, 0, 0], ["Co", "4c", 0.25, 0.25, 0.25], ["Pd", "4d", 0.75, 0.75, 0.75], ["Sn", "4b", 0.5, 0.5, 0.5]], "relaxed_in": "r²SCAN", "starting_structure": "a calculated one from the Alexandria database"}, "ground_state": {"method": "r²SCAN", "program": "our DFT code", "energy_above_hull_meV_per_atom": 97, "magnetic_order": "antiferromagnetic"}, "notes_on_the_results": {"notes": ["The remaining notes are on the crystal's structure and ground state.", "In its magnetic order, a distortion shifts atoms by up to 0.01 Å, which is averaged out in the structure that is given."]}, "run_times": {"this_property": ["Our DFT code, r²SCAN single point with Bader charges (8 atoms, 864 k-points, spin-polarised): 15 s on 16 vCPUs (AMD EPYC)."]}}